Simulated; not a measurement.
{"material": "amorphous BeSrO₂ on 4H-SiC", "family": "amorphous insulators on GaN and silicon carbide", "design": {"channel": "4H-SiC", "host": "Sr", "guest": "Be", "share": 0.5, "nitrogen": 0}, "what": "one cell of amorphous BeSrO₂", "formula": "Be30Sr30O60", "method": "Quenched from the melt with the learned potential PET-MAD, which also gave the vibrations, and relaxed with its cell in r²SCAN (our DFT code). The gap with vibrations is from one snapshot, so its difference from the gap at rest is noisy. A gap is at Γ. It passes over one filled level for every 20 anions, and up to as many empty ones that are spread over fewer than ten atoms. The optical permittivity is from r²SCAN in VASP.", "check_against_measurements": {"summary": "Barriers for holes were compared with 18 photoemission values from three groups, mostly of simple oxides on GaN. A change of insulator within one group's values was 0.63 eV off, against 1.03 eV for predicting no change, but among the metal oxides alone it was hardly better than predicting no change. Barriers for electrons failed the same check (1.6 eV off, no better than no change), and oxynitrides, the interface's own dipole and the other properties are unchecked.", "properties": {"barrier for holes": {"bar": "missed, with an error in a change of 0.63 eV, where 0.5 was allowed and predicting no change gives 1.03", "least_change_taken_as_resolved": "0.65 eV"}}, "failed": {"barrier for electrons": "an error in a change of 1.63 eV, against a bar of 0.50 and 1.60 for predicting no change"}}, "known_limit": "Against 12 measured cases on GaN and SiC, ten of this method's conduction edges were within about 0.8 eV, as often high as low. MgO's was about 3 eV too low, and that of an oxide of Al and Ti 1.5 eV too high. So a change in the barrier for electrons between insulators was no better than predicting none.", "caveats": ["By our own rule, a cell is partly crystallised if its cations' strongest Bragg peak is over half a perfect crystal's. Glassy ones have 0.15 to 0.4 of it, and some lie between.", "The hybrid's gaps of these glasses can miss those of real films by about 2 eV either way. Silica's is 9.9 eV against a measured 8.9 (Afanas'ev and Stesmans, 2000), and MgO's barriers on GaN are 2.3 eV for holes and 0.1 for electrons, against a measured 1.2 and 2.8 (Supardan and colleagues, 2019)."], "quench_ps": 13.8, "partly_crystallised": false, "density_g_cm3": 3.83, "optical_permittivity_zz": 2.996, "gap_ev": {"r2scan": 3.331, "hse06": 4.328, "dielectric_dependent_pbe0": 5.796, "dielectric_dependent_pbe0_with_vibrations": 5.655}, "cations": {"Be": {"anions_around": 3.4, "median_bond_angstrom": 1.58}, "Sr": {"anions_around": 6.533, "median_bond_angstrom": 2.578}}, "largest_force_left_ev_angstrom": 0.035, "structure_from_learned_potential": {"lattice_angstrom": [[11.882, 0.0, 0.0], [0.0, 11.882, 0.0], [0.0, 0.0, 11.882]], "sites_fractional": [["O", 0.4478, 0.0182, 0.9915], ["O", 0.8432, 0.7104, 0.9725], ["O", 0.2995, 0.3201, 0.0006], ["O", 0.385, 0.0387, 0.7781], ["O", 0.6561, 0.7603, 0.4073], ["O", 0.1679, 0.716, 0.0248], ["O", 0.9354, 0.9126, 0.0156], ["Sr", 0.4879, 0.6484, 0.4467], ["Sr", 0.7024, 0.8826, 0.2515], ["Sr", 0.829, 0.3684, 0.548], ["O", 0.9594, 0.5645, 0.3575], ["O", 0.7609, 0.3821, 0.306], ["O", 0.6465, 0.4444, 0.7349], ["O", 0.1924, 0.8532, 0.2767], ["Be", 0.2363, 0.67, 0.4498], ["O", 0.6352, 0.4814, 0.9599], ["Be", 0.5661, 0.0704, 0.9533], ["Be", 0.0593, 0.2772, 0.4863], ["Sr", 0.1164, 0.2271, 0.0264], ["Sr", 0.3446, 0.2372, 0.8197], ["O", 0.5375, 0.242, 0.7225], ["Sr", 0.211, 0.9287, 0.0811], ["Sr", 0.5005, 0.8116, 0.9714], ["Be", 0.5827, 0.4633, 0.8489], ["Sr", 0.5487, 0.0398, 0.6618], ["Sr", 0.1756, 0.485, 0.9342], ["Be", 0.4076, 0.83, 0.6291], ["Sr", 0.0476, 0.6909, 0.2304], ["O", 0.9373, 0.7138, 0.6984], ["Be", 0.9691, 0.3572, 0.8294], ["Be", 0.8471, 0.6436, 0.0836], ["Be", 0.06, 0.5001, 0.3973], ["Sr", 0.3728, 0.9963, 0.4115], ["O", 0.6537, 0.23, 0.5294], ["Sr", 0.3571, 0.5727, 0.7251], ["Sr", 0.8066, 0.0825, 0.0776], ["Be", 0.3022, 0.5555, 0.2891], ["O", 0.3326, 0.1057, 0.5729], ["O", 0.6265, 0.0332, 0.8454], ["O", 0.2261, 0.0723, 0.9283], ["Sr", 0.0202, 0.7556, 0.8888], ["O", 0.3998, 0.4773, 0.3352], ["Be", 0.6024, 0.8794, 0.4704], ["O", 0.8614, 0.5189, 0.1059], ["O", 0.3101, 0.6817, 0.3401], ["Be", 0.832, 0.8214, 0.0571], ["Sr", 0.793, 0.5621, 0.8476], ["O", 0.1275, 0.7391, 0.4614], ["O", 0.1754, 0.0653, 0.7034], ["Sr", 0.9753, 0.1473, 0.7013], ["Be", 0.5517, 0.7077, 0.7285], ["O", 0.8776, 0.327, 0.7448], ["Be", 0.6063, 0.5041, 0.6129], ["Be", 0.1501, 0.8535, 0.4019], ["O", 0.9048, 0.294, 0.0714], ["O", 0.8413, 0.0344, 0.2708], ["O", 0.355, 0.7761, 0.1396], ["Sr", 0.4133, 0.183, 0.114], ["Be", 0.1399, 0.3302, 0.7114], ["O", 0.1245, 0.251, 0.3689], ["Sr", 0.2774, 0.3862, 0.4848], ["Be", 0.3057, 0.8144, 0.7729], ["Be", 0.2942, 0.7735, 0.2513], ["O", 0.5001, 0.3945, 0.5865], ["O", 0.85, 0.739, 0.1767], ["O", 0.4376, 0.7719, 0.7433], ["Sr", 0.092, 0.8658, 0.6339], ["Be", 0.4063, 0.3667, 0.2665], ["Be", 0.9581, 0.9908, 0.914], ["Sr", 0.0312, 0.0702, 0.3341], ["O", 0.711, 0.8837, 0.0482], ["O", 0.4739, 0.8506, 0.5253], ["O", 0.148, 0.2536, 0.6005], ["Sr", 0.7527, 0.7272, 0.5915], ["Sr", 0.4376, 0.47, 0.0332], ["O", 0.0817, 0.2836, 0.8194], ["O", 0.3049, 0.8633, 0.899], ["Be", 0.2561, 0.7317, 0.9172], ["O", 0.079, 0.4327, 0.114], ["Sr", 0.7161, 0.2238, 0.838], ["O", 0.6867, 0.5164, 0.5077], ["O", 0.5762, 0.9835, 0.3831], ["Sr", 0.5887, 0.3652, 0.39], ["Sr", 0.0861, 0.586, 0.6283], ["O", 0.4594, 0.4253, 0.826], ["O", 0.6181, 0.1734, 0.0199], ["Sr", 0.7717, 0.5886, 0.3209], ["O", 0.5075, 0.3529, 0.1887], ["Be", 0.523, 0.3752, 0.7214], ["O", 0.1333, 0.9627, 0.4625], ["O", 0.5427, 0.6178, 0.6381], ["Be", 0.2193, 0.2146, 0.2879], ["O", 0.3512, 0.6416, 0.9549], ["Be", 0.2137, 0.142, 0.6043], ["Sr", 0.9499, 0.3521, 0.2656], ["O", 0.0446, 0.418, 0.4966], ["O", 0.2745, 0.5543, 0.1519], ["O", 0.6971, 0.9214, 0.5722], ["O", 0.6565, 0.7278, 0.7932], ["O", 0.9707, 0.4585, 0.9112], ["O", 0.0513, 0.954, 0.8311], ["Be", 0.3506, 0.9984, 0.8971], ["Be", 0.1697, 0.4811, 0.1872], ["Be", 0.3051, 0.0164, 0.6787], ["Be", 0.1574, 0.0289, 0.8284], ["O", 0.279, 0.5922, 0.5389], ["Be", 0.5638, 0.2763, 0.6013], ["O", 0.1956, 0.1243, 0.1955], ["O", 0.2039, 0.4375, 0.723], ["Sr", 0.7044, 0.3606, 0.1089], ["O", 0.1683, 0.5013, 0.3186], ["O", 0.3406, 0.2612, 0.3037], ["Sr", 0.758, 0.8893, 0.8432], ["Sr", 0.7535, 0.0789, 0.4466], ["Be", 0.291, 0.6711, 0.0768], ["O", 0.9442, 0.2021, 0.4953], ["O", 0.292, 0.8828, 0.6551], ["Be", 0.9458, 0.428, 0.0443], ["O", 0.8764, 0.0819, 0.8762], ["O", 0.2082, 0.7132, 0.7882]]}, "structure_after_r2scan": {"lattice_angstrom": [[11.712, -0.224, 0.067], [-0.224, 11.791, -0.074], [0.067, -0.074, 12.121]], "sites_fractional": [["O", 0.4362, 0.0241, 0.9912], ["O", 0.8436, 0.7119, 0.9713], ["O", 0.2988, 0.3225, 0.9986], ["O", 0.3803, 0.0388, 0.7797], ["O", 0.6633, 0.7641, 0.4123], ["O", 0.1673, 0.7071, 0.0241], ["O", 0.9412, 0.918, 0.0156], ["Sr", 0.4908, 0.6503, 0.4505], ["Sr", 0.6996, 0.8811, 0.251], ["Sr", 0.8291, 0.3725, 0.5521], ["O", 0.9607, 0.553, 0.3501], ["O", 0.7578, 0.3781, 0.3052], ["O", 0.6508, 0.4507, 0.729], ["O", 0.1707, 0.8351, 0.2709], ["Be", 0.2406, 0.6703, 0.4527], ["O", 0.6478, 0.4707, 0.9517], ["Be", 0.559, 0.0752, 0.9559], ["Be", 0.058, 0.2744, 0.4861], ["Sr", 0.1104, 0.2259, 0.0238], ["Sr", 0.3407, 0.2375, 0.8205], ["O", 0.5393, 0.2429, 0.7241], ["Sr", 0.2073, 0.928, 0.0836], ["Sr", 0.5005, 0.8211, 0.9656], ["Be", 0.59, 0.4656, 0.8441], ["Sr", 0.5521, 0.0381, 0.669], ["Sr", 0.1792, 0.4883, 0.9335], ["Be", 0.4057, 0.8275, 0.633], ["Sr", 0.0385, 0.6657, 0.2014], ["O", 0.9359, 0.7003, 0.7026], ["Be", 0.9735, 0.3556, 0.8303], ["Be", 0.839, 0.6451, 0.0794], ["Be", 0.0643, 0.5011, 0.396], ["Sr", 0.3745, 0.9822, 0.4209], ["O", 0.6507, 0.2308, 0.5298], ["Sr", 0.3619, 0.5691, 0.7215], ["Sr", 0.8039, 0.0873, 0.0788], ["Be", 0.3088, 0.5629, 0.2915], ["O", 0.3338, 0.1006, 0.5745], ["O", 0.623, 0.0326, 0.8527], ["O", 0.2125, 0.0671, 0.9246], ["Sr", 0.024, 0.7582, 0.8866], ["O", 0.4077, 0.4876, 0.3365], ["Be", 0.6092, 0.8818, 0.4745], ["O", 0.8677, 0.5243, 0.1061], ["O", 0.315, 0.6912, 0.3441], ["Be", 0.8322, 0.824, 0.0561], ["Sr", 0.8061, 0.5622, 0.8389], ["O", 0.1276, 0.7293, 0.4696], ["O", 0.1719, 0.0628, 0.7007], ["Sr", 0.9694, 0.1458, 0.7005], ["Be", 0.553, 0.7126, 0.7297], ["O", 0.8805, 0.3316, 0.7447], ["Be", 0.6076, 0.5068, 0.6114], ["Be", 0.1382, 0.8377, 0.3975], ["O", 0.9035, 0.2953, 0.0752], ["O", 0.8396, 0.0413, 0.2677], ["O", 0.3505, 0.7842, 0.1428], ["Sr", 0.4078, 0.1903, 0.1144], ["Be", 0.1409, 0.3267, 0.7088], ["O", 0.124, 0.2451, 0.3708], ["Sr", 0.2771, 0.3877, 0.4796], ["Be", 0.3017, 0.8092, 0.775], ["Be", 0.2846, 0.7723, 0.251], ["O", 0.4969, 0.3928, 0.5901], ["O", 0.8418, 0.7403, 0.1722], ["O", 0.4367, 0.773, 0.7447], ["Sr", 0.0849, 0.8638, 0.6265], ["Be", 0.4085, 0.3801, 0.2629], ["Be", 0.9588, 0.9961, 0.9149], ["Sr", 0.0336, 0.0597, 0.3289], ["O", 0.7114, 0.8853, 0.0483], ["O", 0.4788, 0.8514, 0.5348], ["O", 0.1478, 0.2505, 0.5987], ["Sr", 0.7525, 0.7283, 0.5938], ["Sr", 0.445, 0.4746, 0.0279], ["O", 0.0836, 0.2803, 0.8171], ["O", 0.2975, 0.8613, 0.8982], ["Be", 0.2576, 0.7273, 0.9202], ["O", 0.0821, 0.4391, 0.1169], ["Sr", 0.7151, 0.233, 0.8462], ["O", 0.687, 0.517, 0.5057], ["O", 0.5789, 0.9801, 0.3865], ["Sr", 0.5849, 0.3594, 0.3913], ["Sr", 0.0915, 0.5817, 0.631], ["O", 0.4629, 0.4284, 0.825], ["O", 0.6149, 0.1775, 0.0227], ["Sr", 0.7725, 0.5873, 0.3236], ["O", 0.5081, 0.3657, 0.184], ["Be", 0.5245, 0.3764, 0.721], ["O", 0.1295, 0.9513, 0.4559], ["O", 0.55, 0.6233, 0.6375], ["Be", 0.2191, 0.2164, 0.287], ["O", 0.3578, 0.6467, 0.9601], ["Be", 0.214, 0.1399, 0.6038], ["Sr", 0.949, 0.3452, 0.2687], ["O", 0.0504, 0.4184, 0.4948], ["O", 0.2847, 0.5583, 0.156], ["O", 0.7045, 0.9277, 0.5737], ["O", 0.6559, 0.7325, 0.7977], ["O", 0.9743, 0.4539, 0.9159], ["O", 0.0347, 0.9522, 0.818], ["Be", 0.3407, 0.9988, 0.8962], ["Be", 0.1787, 0.4801, 0.1896], ["Be", 0.3027, 0.0139, 0.6799], ["Be", 0.1466, 0.0271, 0.8223], ["O", 0.2875, 0.5945, 0.5388], ["Be", 0.5599, 0.2742, 0.6026], ["O", 0.1946, 0.1262, 0.1929], ["O", 0.206, 0.4363, 0.7213], ["Sr", 0.7049, 0.3633, 0.1104], ["O", 0.1754, 0.5002, 0.3187], ["O", 0.3402, 0.2727, 0.3007], ["Sr", 0.7613, 0.8947, 0.8487], ["Sr", 0.7557, 0.0856, 0.4444], ["Be", 0.2958, 0.6737, 0.0793], ["O", 0.9392, 0.2022, 0.4985], ["O", 0.2876, 0.8772, 0.6587], ["Be", 0.9486, 0.4286, 0.048], ["O", 0.8799, 0.0906, 0.8845], ["O", 0.2099, 0.6998, 0.7941]]}, "run_times": ["r²SCAN and HSE06 on the channel's crystal in our DFT code (8 atoms): 8 s on 16 vCPUs (Intel Xeon).", "melt, quench and vibrations of the glass with PET-MAD, 6 runs (120 atoms): 1,583 to 2,752 s each on 4 vCPUs (AMD EPYC, Intel Xeon).", "r²SCAN relaxation of the glass in our DFT code, 6 runs (120 atoms): 134 to 917 s each on 16 vCPUs (Intel Xeon).", "levels of the glass in our DFT code, once with HSE06 and twice with dielectric-dependent PBE0, 6 runs (120 atoms): 312 to 503 s each on 16 vCPUs (Intel Xeon).", "melt and quench of the insulator on the channel with PET-MAD, 10 runs (292 atoms): 798 to 3,548 s each on 16 vCPUs (AMD EPYC, Intel Xeon).", "r²SCAN relaxation of the stack in our DFT code, 10 runs (388 atoms): 260 to 775 s each on 16 vCPUs (Intel Xeon)."]}